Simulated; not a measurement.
{"formula": "MoSeS", "space_group": "R3m", "property": "Seebeck coefficient against doping and temperature", "of": {"carriers": "electrons"}, "method": {"name": "Boltzmann equation at a constant relaxation time, on r²SCAN's bands with spin–orbit coupling and without rVV10", "program": "The DFT code and BoltzTraP2 26.3.1", "known_error": "In our tests on 18 doped crystals with gaps under 1 eV in r²SCAN, it missed 76 measured coefficients by 24 μV/K in the median, and nine in ten by under 100."}, "notes": ["BoltzTraP2 interpolated the bands from 343 k-points that symmetry leaves distinct, and misses further points near the edges by about 1 meV.", "Each mass is that of one parabolic band with as many electrons and the same conductivity or Seebeck coefficient. Those are of the electrons alone, and count the undoped crystal's own among them.", "The values without an axis are for grains of all orientations side by side.", "While one sign of carrier conducts, the coefficient depends on how the relaxation time changes with energy, and not on its length. The second set of values has scattering in proportion to the density of states, which in doped crystals missed measurements by more, nearly always falling short, and sometimes had the wrong sign.", "Doping only moves the Fermi level in the static crystal's bands, which is crude at 10²¹ per cm³. Phonon drag and polarons are left out, and whether the crystal can be so doped or so heated isn't calculated."], "caution": "Some of these results are doubtful; see the notes after them.", "structure": {"cell": {"a": 3.24, "c": 19.014}, "sites": [["Mo", "3a", 0, 0, 0], ["Se", "3a", 0, 0, 0.4223], ["S", "3a", 0, 0, 0.2534]], "relaxed_in": "r²SCAN+rVV10", "starting_structure": "a calculated one from the Open Quantum Materials Database"}, "values": {"net_doping_per_cm3": [1e+18, 1e+19, 1e+20, 1e+21], "seebeck_coefficient_microvolt_per_K": {"300 K": [-616, -420, -239, -95], "600 K": [-730, -533, -337, -157], "900 K": [-459, -578, -387, -197]}, "seebeck_coefficient_with_scattering_by_density_of_states_microvolt_per_K": {"300 K": [-503, -308, -137, -56], "600 K": [-634, -439, -249, -99], "900 K": [194, -467, -313, -138]}, "seebeck_coefficient_by_axis_microvolt_per_K": {"a": {"300 K": [-626, -430, -249, -98], "600 K": [-734, -537, -341, -156], "900 K": [-442, -576, -386, -193]}, "c": {"300 K": [-598, -401, -219, -90], "600 K": [-721, -524, -330, -160], "900 K": [-501, -582, -391, -205]}}, "conductivity_over_relaxation_time_1e18_per_ohm_m_s": {"300 K": [0.04, 0.4, 3.9, 35], "600 K": [0.035, 0.35, 3.4, 32], "900 K": [0.049, 0.3, 3.0, 28]}, "conductivity_over_relaxation_time_by_axis_1e18_per_ohm_m_s": {"a": {"300 K": [0.039, 0.39, 3.9, 38], "600 K": [0.036, 0.36, 3.6, 34], "900 K": [0.053, 0.32, 3.1, 29]}, "c": {"300 K": [0.041, 0.41, 3.9, 29], "600 K": [0.032, 0.32, 3.1, 27], "900 K": [0.043, 0.27, 2.7, 25]}}, "undoped_seebeck_coefficient_microvolt_per_K": {"600 K": -105, "900 K": -57}, "undoped_seebeck_coefficient_with_scattering_by_density_of_states_microvolt_per_K": {"600 K": 600, "900 K": 448}, "undoped_seebeck_coefficient_by_axis_microvolt_per_K": {"a": {"600 K": -72, "900 K": -32}, "c": {"600 K": -188, "900 K": -124}}, "undoped_conductivity_over_relaxation_time_1e18_per_ohm_m_s": {"600 K": 0.001, "900 K": 0.04}, "undoped_conductivity_over_relaxation_time_by_axis_1e18_per_ohm_m_s": {"a": {"600 K": 0.0011, "900 K": 0.043}, "c": {"600 K": 0.00087, "900 K": 0.033}}, "undoped_carriers_of_each_sign_per_cm3": {"600 K": 1.5e+16, "900 K": 6.4e+17}, "fermi_level_above_the_conduction_band_bottom_eV": {"300 K": [-0.11, -0.05, 0.02, 0.12], "600 K": [-0.29, -0.17, -0.05, 0.1], "900 K": [-0.48, -0.32, -0.14, 0.06]}, "conductivity_mass_in_electron_masses": {"300 K": [0.71, 0.71, 0.73, 0.81], "600 K": [0.81, 0.81, 0.82, 0.89], "900 K": [0.94, 0.94, 0.95, 1.0]}, "seebeck_mass_in_electron_masses": {"300 K": [2.6, 2.6, 2.9, 3.4], "600 K": [3.1, 3.1, 3.2, 3.3], "900 K": [3.1, 3.1, 3.1, 3.1]}, "highest_power_factor_over_relaxation_time_1e10_W_per_m_K2_s": {"300 K": 34, "600 K": 78, "900 K": 110}, "doping_at_that_power_factor_per_cm3": {"300 K": 6e+20, "600 K": 1e+21, "900 K": 1e+21}, "seebeck_coefficient_at_that_power_factor_microvolt_per_K": {"300 K": -126, "600 K": -157, "900 K": -197}, "gap_of_these_bands_eV": 0.93}, "ground_state": {"method": "r²SCAN+rVV10", "program": "dft", "energy_above_hull_meV_per_atom": 7, "magnetic_order": "none"}, "notes_on_the_results": {"notes": ["The undoped crystal's own electrons and holes change the coefficient by 10 μV/K or more up to 10¹⁸ per cm³ at 900 K, and the second set's often at heavier doping and lower temperature too. Those values hang on the gap, and on giving electrons and holes the same relaxation time. r²SCAN usually makes a gap too narrow. HSE06 gives these bands a gap of 1.33 eV.", "The bands have a gap of 0.93 eV, against a gap of 0.95 eV without spin–orbit coupling.", "Within 0.3 eV of their bottom, the conduction bands have minima at a point near k = (0.19, 0.18, 0.01) (6 valleys, with one spin), at a point near k = (0.18, 0.18, 0) (6 valleys, with one spin, 0.03 eV higher), at a point near k = (0.33, 0.33, 0.37) (2 valleys, with one spin, 0.07 eV higher) and at a point near k = (0.33, 0.33, 0.14) (2 valleys, with one spin, 0.09 eV higher). Here k is in the reciprocal axes of the conventional cell. Valleys with a barrier of under 15 meV between them count as one. Where the coupling parts the spins, a valley that is named for a point may lie beside it.", "The undoped values hang on the gap, and the coefficient above all on the assumption that electrons and holes have the same relaxation time. At 600 and 900 K the two sets disagree even in its sign, so the bands alone don't settle it. At 600 K they hold only for a perfect crystal, since a real one's defects can outnumber so few carriers. At 300 K the gap is too wide for the sums to give them.", "The highest power factor is sought among the dopings of 10¹⁷ to 10²¹ per cm³ that give the coefficient the carriers' own sign, and leave the Fermi level within 0.5 eV of the gap. At 600 and 900 K it is still rising at one of those limits.", "The remaining notes are on the crystal's structure and ground state.", "At its size, the gap in r²SCAN+rVV10 is typically 20 to 40% too narrow, by our tests, and can be under half the real one."]}, "run_times": {"this_property": ["r²SCAN single point, 2 runs (3 atoms): 4 s (196 k-points) and 4 s (722 k-points) on 4 vCPUs (AMD EPYC).", "r²SCAN single point with band energies, 2 runs (3 atoms, 196 k-points): 3 s (bands at 37 k-points) and 5 s (bands at 151 k-points) on 4 vCPUs (AMD EPYC).", "r²SCAN+SOC single point with band energies, 2 runs (3 atoms, 196 k-points): 13 s (bands at 80 k-points) and 17 s (bands at 97 k-points) on 4 vCPUs (AMD EPYC).", "r²SCAN+SOC single point with band energies (3 atoms, 196 k-points, bands at 206 k-points): 12 s on 16 vCPUs (AMD EPYC).", "BoltzTraP2, band interpolation and Boltzmann transport (3 atoms, 6 bands, 343 irreducible k-points): 11 s on 4 vCPUs (AMD EPYC).", "BoltzTraP2, band interpolation and search for valleys (3 atoms, 6 bands, 343 irreducible k-points): 7 s on 4 vCPUs (AMD EPYC).", "Together these used 7.5 vCPU-minutes."]}}